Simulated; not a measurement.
{"formula": "Sr2BN2I", "space_group": "P2_1/m", "property": "surface energy and band edges", "of": {"face": "(0 0 1)", "termination": "N, with B at 0.66 Å beneath it as cut"}, "method": {"name": "r²SCAN on a slab, with HSE06 for the band edges that are marked so", "program": "dft", "known_error": "In our tests on ten faces, ionisation energies were on average 0.4 eV off in HSE06 and 0.8 in r²SCAN, and up to 1.1 and 1.7 too low (MgO), and seven faces' affinities 0.3 and 0.4 eV off on average, and up to 0.9 and 1.2; the surface energy is untested."}, "notes": ["The band edges are the crystal's own, and leave out the face's states in the gap.", "The slab is bare and stoichiometric. A learned potential (PET-OMat) chose its cut and starting positions, from which r²SCAN relaxed it, with its middle held. A reconstruction may have been missed.", "The values leave out spin–orbit coupling.", "The remaining notes are on the crystal's structure and ground state.", "The gap in r²SCAN is typically 20 to 30% too narrow, by our tests."], "structure": {"cell": {"a": 10.323, "b": 4.225, "c": 13.294, "beta": 91.24}, "sites": [["Sr", "2e", 0.0756, 0.25, 0.4038], ["Sr", "2e", 0.1944, 0.25, 0.8842], ["Sr", "2e", 0.6044, 0.25, 0.3259], ["Sr", "2e", 0.6483, 0.25, 0.8699], ["B", "2e", 0.1613, 0.25, 0.6474], ["B", "2e", 0.5836, 0.25, 0.1043], ["N", "2e", 0.053, 0.25, 0.5904], ["N", "2e", 0.2694, 0.25, 0.7056], ["N", "2e", 0.4776, 0.25, 0.1606], ["N", "2e", 0.6955, 0.25, 0.0549], ["I", "2e", 0.0792, 0.25, 0.1419], ["I", "2e", 0.6529, 0.25, 0.5966]], "relaxed_in": "r²SCAN", "starting_structure": "a measured one from the Crystallography Open Database", "slab": {"atoms": 48, "thickness_A": 26.6, "surface_cell": {"a": 4.22, "b": 10.32, "gamma": 90.0}}}, "values": {"surface_energy_J_per_m2": 0.47, "ionisation_energy_eV": 4.57, "electron_affinity_eV": 1.55, "ionisation_energy_hse06_eV": 5.09, "electron_affinity_hse06_eV": 1.44, "gap_at_face_eV": 2.82, "filled_surface_states_above_valence_top_eV": 0.21, "tensile_surface_stress_averaged_over_directions_N_per_m": -0.3, "outer_atoms_move_out_from_slab_middle_A": {"N": -0.38}}, "ground_state": {"method": "r²SCAN", "program": "dft", "energy_above_hull_meV_per_atom": 0, "magnetic_order": "none"}, "notes_on_the_results": {"notes": ["The cut breaks 4.6 Sr–I (3.65 Å) and 4.6 Sr–N (2.50 Å) bonds per nm², besides 4.6 Sr–B (3.20 Å) contacts, for the two new faces together.", "Another cut of this face gives 0.4 J/m²."]}, "run_times": {"this_property": ["The learned potential PET-OMat, first guess at the structure, which DFT may not use (24 atoms): 8 s on 4 vCPUs (Intel Xeon).", "The learned potential PET-OMat, screening and relaxations of candidate slabs, 3 runs (at most 128 atoms): from 2.3 min (1 face) to 12 min (14 faces) on 16 vCPUs (AMD EPYC), summing to 18 min.", "r²SCAN relaxation in a fixed cell, 8 runs (cell with vacuum): from 14 s (24 atoms, 8 k-points, 6 steps) to 2.7 min (144 atoms, 4 k-points, 5 steps) on 16 vCPUs (AMD EPYC), summing to 6.3 min.", "r²SCAN single point, 8 runs: from 17 s (24 atoms, 6 k-points, cell with vacuum) to 33 s (48 atoms, 3 k-points, cell with vacuum) on 4 vCPUs (AMD EPYC), summing to 3.3 min.", "r²SCAN single point, 7 runs (cell with vacuum): from 16 s (96 atoms, 1 k-point) to 72 s (144 atoms, 4 k-points) on 16 vCPUs (AMD EPYC), summing to 3.9 min.", "r²SCAN single point with band energies, 4 runs (cell with vacuum): from 45 s (48 atoms, 10 k-points, bands at 21 k-points) to 5.4 min (144 atoms, 4 k-points, bands at 14 k-points) on 16 vCPUs (AMD EPYC), summing to 8.5 min.", "r²SCAN single point with band energies, 2 runs (24 atoms, 12 k-points, bands at 1 k-point): 15 to 20 s each on 4 vCPUs (AMD EPYC).", "HSE06 single point with band energies (24 atoms, 12 k-points, bands at 1 k-point): 20 s on 32 vCPUs (AMD EPYC).", "HSE06 single point, 4 runs (cell with vacuum): from 25 s (24 atoms, 6 k-points) to 85 s (48 atoms, 3 k-points) on 16 vCPUs (AMD EPYC), summing to 3.4 min.", "Together these used 11 vCPU-hours.", "These runs were for 4 cuts of its faces together."]}}